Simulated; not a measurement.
{"formula": "Sr4Al6PoO12", "space_group": "I-43m", "property": "refractive index and optical absorption", "method": {"name": "r²SCAN with spin–orbit coupling, by independent particles, with the shift that would give HSE06's gap without the coupling, and without excitons, local fields or phonons", "program": "dft", "known_error": "In our tests it missed 15 measured gaps of compounds of Tl, Pb or Bi by 0.4 eV on average, mostly too low, and eight refractive indices were 4% too high."}, "notes": ["Each transition is smeared by 0.1 eV, which limits how well an onset is placed.", "The remaining notes are on the crystal's structure and ground state.", "Nearly all the compounds of Po from which the hull is built are copies of like elements' compounds, so a missing competing phase is likelier than usual.", "Without spin–orbit coupling, the gap in r²SCAN of a compound of Pb, Bi or Po can be far wider than the real one, as it is in PbTe and Bi₂Te₃.", "With spin–orbit coupling a gap in r²SCAN is usually too narrow, so it needn't be nearer the real one than the gap without."], "caution": "Some of these results are doubtful; see the notes after them.", "values": {"refractive_index_at_long_wavelengths": 1.78, "electronic_permittivity": 3.18, "refractive_index_at_589_nm": 1.87, "abbe_number": null, "onset_of_direct_absorption_at_1_per_μm_eV": 2.75, "onset_above_band_gap_eV": 0.02, "onset_of_direct_absorption_at_10_per_μm_eV": 3.72, "direct_absorption_at_589_nm_per_μm": 0, "efficiency_of_an_ideal_solar_cell_0.5_μm_thick_by_direct_absorption_percent": 7.6}, "structure": {"cell": {"a": 9.418}, "sites": [["Sr", "8c", 0.2143, 0.2143, 0.2143], ["Al", "12d", 0.25, 0.5, 0], ["Po", "2a", 0, 0, 0], ["O", "24g", 0.1575, 0.1575, 0.4708]], "relaxed_in": "r²SCAN", "starting_structure": "a guess, made by putting other elements into another crystal's structure, with its cell estimated from like compounds, by learned potentials and a fit to DFT's volumes"}, "ground_state": {"method": "r²SCAN", "program": "dft", "energy_above_hull_meV_per_atom": 0, "magnetic_order": "none"}, "notes_on_the_results": {"notes": ["Every transition is moved up by 0.41 eV, which without the coupling would make the least direct gap 3.26 eV, as in HSE06. The coupling narrows r²SCAN's least direct gap by 0.52 eV, to 2.32 eV, which the shift makes 2.73 eV. It narrows r²SCAN's band gap by 0.52 eV, and the same change turns the 3.25 eV in HSE06 into 2.73 eV.", "Up to 10 eV, the mean ε₂, smoothed by 0.1 eV, has 5 peaks, of which the lowest in energy and the most prominent are 1.7 at 4.0 eV, 5.7 at 4.8 eV, 1.8 at 6.6 eV and 3.6 at 9.6 eV.", "The index rises by 0.0921 from 656 to 486 nm, for an Abbe number of 9.4, which doesn't count, since the crystal absorbs at or near those wavelengths.", "Sunlight (AM1.5G) offers 3.7 mA/cm² above the band gap of 2.73 eV, of which a film 500 nm thick on a mirror, with no reflection at its front, absorbs 3.4. With only the radiative loss of a perfect absorber with that gap, a film's efficiency would be 7.6%.", "Without the coupling, by the same functional and shift, absorption would reach 1 per μm at 3.26 eV, which is 0.01 eV above its band gap of 3.25 eV; the index at 589 nm would be 1.84; the Abbe number would be 14.9; a film's efficiency would be 2.4%."]}, "run_times": {"this_property": ["HSE06 single point with band energies (23 atoms, 3×3×3 k-mesh, bands at 3 k-points): 56 s on 16 vCPUs (Intel Xeon).", "r²SCAN+SOC single point with band energies (23 atoms, 3×3×3 k-mesh, with a search for the band edges over many further k-points): 4.8 min on 16 vCPUs (Intel Xeon).", "r²SCAN+SOC single point with independent-particle optics (23 atoms, 4×4×4 k-mesh, 20×20×20 k-mesh for the optics, 206 empty bands): 69 min on 32 vCPUs (Intel Xeon).", "r²SCAN single point with independent-particle optics (23 atoms, 4×4×4 k-mesh, 20×20×20 k-mesh for the optics, 103 empty bands): 12 min on 16 vCPUs (Intel Xeon).", "r²SCAN single point with independent-particle optics (23 atoms, 4×4×4 k-mesh, 103 empty bands, k·p interpolation between the k-points): 7.1 min on 4 vCPUs (Intel Xeon).", "Together these used 42 vCPU-hours."]}}